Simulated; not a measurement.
{"formula": "Tc3Se4I", "space_group": "P2_1/c", "property": "effective masses", "method": {"name": "r²SCAN+rVV10 without spin–orbit coupling or phonons, as the bare bands' conductivity masses, averaged over each edge's carriers at 300 K", "program": "The DFT code and BoltzTraP2 26.3.1", "known_error": "In our tests against HSE06 with spin–orbit coupling, r²SCAN's mean masses were 8% off for the electrons of 12 semiconductors and 13% off for the holes of nine, which were mostly too light."}, "notes": ["A carrier's mass is the harmonic mean over directions.", "The distance to the next band is the least at one k-point, among the states within 0.1 eV of the edge.", "Spin–orbit coupling on its heavy atoms can change the masses markedly.", "The remaining notes are on the crystal's structure and ground state.", "With spin–orbit coupling a gap in r²SCAN+rVV10 is usually too narrow, so it needn't be nearer the real one than the gap without."], "caution": "The crystal's structure or ground state is in some doubt; see the notes after the results.", "values": {"electron_mass_mₑ": 1.7, "electron_masses_by_direction_mₑ": {"at 27° from the normal to the bc plane": 1.2, "along b": 1.8, "at 4° from [10−1]": 2.9}, "electron_density_of_states_mass_mₑ": 1.9, "effective_density_of_conduction_states_at_300_K_per_cm3": 6.5e+19, "conduction_bottom_at": "Γ", "distance_to_the_next_conduction_band_eV": 0.09, "hole_mass_mₑ": 1.1, "hole_masses_by_direction_mₑ": {"at 20° from a": 0.8, "along b": 1.2, "at 11° from [101]": 1.4}, "hole_density_of_states_mass_mₑ": 1.6, "effective_density_of_valence_states_at_300_K_per_cm3": 5.3e+19, "valence_top_at": "Γ", "distance_to_the_next_valence_band_eV": 0.0}, "structure": {"cell": {"a": 6.585, "b": 12.039, "c": 11.313, "beta": 115.6}, "sites": [["Tc", "4e", 0.0355, 0.1422, 0.4492], ["Tc", "4e", 0.0412, 0.0564, 0.6606], ["Tc", "4e", 0.3027, 0.5227, 0.0614], ["Se", "4e", 0.2215, 0.7102, 0.9584], ["Se", "4e", 0.2679, 0.0662, 0.3412], ["Se", "4e", 0.2996, 0.6029, 0.2634], ["Se", "4e", 0.3679, 0.1637, 0.6675], ["I", "4e", 0.112, 0.1335, 0.9084]], "relaxed_in": "r²SCAN+rVV10", "starting_structure": "a calculated one from the Materials Project"}, "ground_state": {"method": "r²SCAN+rVV10", "program": "dft", "energy_above_hull_meV_per_atom": 0, "magnetic_order": "none"}, "notes_on_the_results": {"notes": ["The remaining notes are on the crystal's structure and ground state.", "The ground state's band edges weren't searched for again with spin–orbit coupling, so its gap with that may be too wide.", "At its size, the gap in r²SCAN+rVV10 is typically 20 to 40% too narrow, by our tests, and can be under half the real one."]}, "run_times": {"this_property": ["r²SCAN+rVV10 single point with band energies, 6 runs (32 atoms, 12 k-points): from 20 s (bands at 28 k-points) to 3.7 min (bands at 320 k-points) on 16 vCPUs (AMD EPYC), summing to 14 min.", "BoltzTraP2, band interpolation and Boltzmann transport (32 atoms, 10 bands, 626 irreducible k-points): 11 s on 4 vCPUs (AMD EPYC).", "Together these used 3.6 vCPU-hours."]}}